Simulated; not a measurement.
{"formula": "UB12H12", "space_group": "P31c", "property": "altermagnetism and spin splitting", "method": {"name": "r²SCAN", "program": "dft", "known_error": "Its classing of a given order agreed with a second analysis for all 137 antiferromagnets in our tests, and r²SCAN overstated the largest splitting by 40% in the one metal that we set against photoemission (Yang et al., arXiv:2405.12575)."}, "notes": ["In the calculated order, spins are opposed in all of the U–U pairs at 6.87 Å and in none at 6.89 Å. The real crystal's pattern can be another.", "The splittings leave out spin–orbit coupling, and are between each band and the same band of the other spin at its k-point. A mean splitting is over a mesh of 251 k-points that is skewed to keep off the planes where symmetry allows no splitting. Bands are paired in order of energy, which understates a splitting where they cross.", "The remaining notes are on the crystal's structure and ground state.", "A partly filled 5f shell has several states in r²SCAN, and a calculation can end in one that is up to 0.1 eV per atom above the lowest, with another gap and another ranking of the magnetic orders.", "The moments on uranium are the spins alone, without the orbital moment, which opposes the spin and is usually as large or larger. The real moments on uranium, and their order, may be quite different, or they may vanish.", "r²SCAN puts the filled 5f levels of uranium too high and the empty ones too low, so the real gap may be much wider than r²SCAN's.", "With spin–orbit coupling a gap in r²SCAN is usually too narrow, so it needn't be nearer the real one than the gap without.", "r²SCAN can choose the wrong magnetic order, or give one to a crystal that really has none."], "values": {"is_altermagnet": true, "largest_spin_moment_within_a_sphere_μB": 2.98, "wave_type": "g", "mean_splitting_in_the_top_1_eV_of_filled_states_eV": 0.001, "mean_splitting_in_the_bottom_1_eV_of_empty_states_eV": 0.015, "largest_splitting_in_those_filled_states_eV": 0.004, "is_clearly_below_other_sorts_of_order": true, "best_other_order_less_best_altermagnet_meV_per_magnetic_atom": 1.3}, "structure": {"cell": {"a": 6.894, "c": 11.209}, "sites": [["U", "2b", "1/3", "2/3", -0.0037], ["B", "6c", 0.0668, 0.468, 0.3406], ["B", "6c", 0.1322, 0.7329, 0.3976], ["B", "6c", 0.1686, 0.5421, 0.4874], ["B", "6c", 0.211, 0.7096, 0.2495], ["H", "6c", 0.0097, 0.7881, 0.9217], ["H", "6c", 0.0538, 0.4517, 0.5732], ["H", "6c", 0.1238, 0.7415, 0.1642], ["H", "6c", 0.1229, 0.4518, 0.8155]], "relaxed_in": "r²SCAN", "starting_structure": "a guess, made by putting other elements into another crystal's structure, and relaxing or resizing it with learned potentials"}, "ground_state": {"method": "r²SCAN", "program": "dft", "energy_above_hull_meV_per_atom": 0, "magnetic_order": "antiferromagnetic"}, "notes_on_the_results": {"notes": ["It is an altermagnet, of g-wave type. No translation or inversion takes one spin's atoms to the other's, but a glide reflection does. So the two spins' bands are split, with a sign that changes across four surfaces through Γ. Of the orders that were searched, the best that isn't an altermagnet lies 1.3 meV per U higher. That compares the best order of each sort on the structure and k-points of the search's rougher runs, and so leaves out what each gains by relaxing. An order that alternates from cell to cell is no altermagnet. For each of the 3 distinct ways to double the cell, the one that is most like this order was also run, with no atom moved from this order's own relaxed structure. The lowest of those, which alternates across the (001) planes, lies 1.3 meV per U higher. The energy that is given for the best other order counts the lowest of the doubled cells too."]}, "run_times": {"this_property": ["r²SCAN single point with band energies (50 atoms, 144 k-points, bands at 125 k-points, spin-polarised): 98 s on 16 vCPUs (Intel Xeon).", "r²SCAN single point, 4 runs (spin-polarised): from 42 s (50 atoms, 96 k-points) to 2.0 min (100 atoms, 48 k-points) on 16 vCPUs (Intel Xeon), summing to 4.5 min.", "Together these used 98 vCPU-minutes."]}}